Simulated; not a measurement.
{"formula": "C30H28N2O4S4", "space_group": "P-1", "property": "orbital make-up of the electronic states", "method": {"name": "r²SCAN+rVV10, with Löwdin's projections of the states", "program": "our DFT code", "known_error": "In our tests on 61 crystals, our DFT code and VASP agreed within 0.05 eV on a centre and 1 point on a share nine times in ten, but another choice of orbitals often changes a share by 10 to 60% of itself, and typically moves a centre by 0.1 eV, or by 0.3 for an early metal's d and 0.7 for a metal's p."}, "notes": ["Our DFT code projects the states on free atoms' orbitals, made orthogonal by Löwdin's method, and our own script averages over energy, so counts and shares are approximate.", "A shell's centre is the mean energy of the middle 80% of its filled states, over all its element's atoms, and its marks are the means around their 10% and 90% points. Its count includes its share of the bonds, so a formally empty shell has one too.", "Energies are from the valence-band top, and states are counted down to −12 eV. A shell may have gaps between its marks, so its centre is a mean and needn't be a level. Weight in a distant band can pull a mark far out, and the centre too.", "The shares of the highest filled and the lowest empty state are means over any states that are degenerate with them. Those within 0.3 eV can differ, since a flatter band nearby can outweigh that state.", "The rest of the states lies in shells that aren't named, such as most elements' outer s, or in no orbital, as between the atoms."], "caution": "Some of these results are doubtful; see the notes after them.", "structure": {"cell": {"a": 5.096, "b": 5.311, "c": 24.919, "alpha": 84.81, "beta": 85.67, "gamma": 83.97}, "sites": [["C", "2i", -0.024, 0.1041, 0.2172], ["C", "2i", 0.0248, 0.8214, 0.436], ["C", "2i", 0.0642, 0.9876, 0.4738], ["C", "2i", 0.1009, 0.6765, 0.7064], ["C", "2i", 0.1171, 0.4297, 0.2605], ["C", "2i", 0.1855, 0.8722, 0.731], ["C", "2i", 0.1887, 0.8477, 0.3886], ["C", "2i", 0.2237, 0.1701, 0.9584], ["C", "2i", 0.2319, 0.4464, 0.1191], ["C", "2i", 0.3855, -0.0055, 0.7013], ["C", "2i", 0.3565, 0.0366, 0.3891], ["C", "2i", 0.3516, 0.3318, 0.1711], ["C", "2i", 0.4517, 0.8869, 0.6525], ["C", "2i", 0.4333, 0.2395, 0.9143], ["C", "2i", 0.5561, 0.4794, 0.9243], ["H", "2i", 0.1204, 0.315, 0.557], ["H", "2i", 0.0732, 0.3299, 0.9638], ["H", "2i", 0.1228, 0.0097, 0.9489], ["H", "2i", 0.1138, 0.3083, 0.1048], ["H", "2i", 0.1856, 0.7378, 0.3541], ["H", "2i", 0.0982, 0.614, 0.128], ["H", "2i", 0.3098, 0.1198, 0.9973], ["H", "2i", 0.3458, 0.2619, 0.8752], ["H", "2i", 0.357, 0.5503, 0.0365], ["H", "2i", 0.4, 0.6374, 0.9279], ["H", "2i", 0.5915, 0.0833, 0.9117], ["H", "2i", 0.48, 0.1508, 0.7137], ["H", "2i", 0.4668, 0.15, 0.1649], ["H", "2i", 0.5189, 0.541, 0.8145], ["O", "2i", 0.0349, 0.0411, 0.8172], ["O", "2i", 0.2491, 0.5982, 0.2689], ["N", "2i", 0.1521, 0.2901, 0.215], ["S", "2i", 0.2658, 0.6355, 0.6457], ["S", "2i", 0.3083, 0.1797, 0.4492]], "relaxed_in": "r²SCAN+rVV10", "starting_structure": "a measured one from the Crystallography Open Database"}, "values": {"filled_shells": {"C 2p": {"electrons_per_atom": 2.7, "centre_eV": -5.34, "lower_mark_eV": -9.5, "upper_mark_eV": -2.0}, "H 1s": {"electrons_per_atom": 0.7, "centre_eV": -5.42, "lower_mark_eV": -9.9, "upper_mark_eV": -2.5}, "O 2p": {"electrons_per_atom": 4.6, "centre_eV": -4.2, "lower_mark_eV": -7.4, "upper_mark_eV": -1.6}, "N 2p": {"electrons_per_atom": 3.0, "centre_eV": -5.25, "lower_mark_eV": -10.1, "upper_mark_eV": -1.4}, "S 3p": {"electrons_per_atom": 3.7, "centre_eV": -4.3, "lower_mark_eV": -8.2, "upper_mark_eV": -1.7}}, "shares_within_0.3_eV_of_the_valence_band_top_percent": {"C 2p": 87, "S 3p": 5, "N 2p": 5, "O 2p": 2, "the rest": 1}, "shares_within_0.3_eV_of_the_conduction_band_bottom_percent": {"C 2p": 62, "S 3p": 19, "O 2p": 16, "N 2p": 1, "the rest": 3}, "shares_of_the_highest_filled_state_percent": {"C 2p": 87, "N 2p": 6, "S 3p": 3, "O 2p": 2, "the rest": 1}, "shares_of_the_lowest_empty_state_percent": {"C 2p": 63, "S 3p": 18, "O 2p": 15, "N 2p": 1, "the rest": 3}}, "ground_state": {"method": "r²SCAN+rVV10", "program": "our DFT code", "energy_above_hull_meV_per_atom": 177, "magnetic_order": "none"}, "notes_on_the_results": {"notes": ["What a shell has below the lowest energy that is counted, as in the 2s bands of N, O and F, is left out, so its count can be short. That limit may run through a band here, so the marks and centres of N 2p may depend on it.", "The remaining notes are on the crystal's structure and ground state.", "The crystal's relaxation moved far from the starting structure.", "Its volume ends 10% smaller than in the measured structure from which it began. The calculation leaves out thermal and zero-point expansion.", "In our tests on crystals of molecules, so narrow a gap in r²SCAN+rVV10 was typically 25 to 40% narrower than HSE06's, which may itself be too narrow."]}, "run_times": {"this_property": ["Our DFT code, r²SCAN+rVV10 single point with density of states (68 atoms, 75 k-points, 363-point k-mesh for the density of states): 4.2 min on 16 vCPUs (Intel Xeon)."]}}